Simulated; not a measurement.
{"formula": "Ba5O4(OH)2", "space_group": "P-3m1", "property": "refractive index and optical absorption", "method": {"name": "r²SCAN+rVV10 by independent particles, moved to HSE06's gap, without excitons, local fields, phonons or spin–orbit coupling", "program": "dft", "known_error": "In our tests on 54 crystals with direct gaps over 1.2 eV, it missed the refractive index measured below the gap by 3% on average, while Abbe numbers were about a quarter too high, and absorption near the edge was often only half the measured."}, "notes": ["Local fields would lower the index and the absorption most for light polarised perpendicular to its layers. In our tests on four layered semiconductors, that index less the one within the layers was 0.2 to 0.6 too high, so a large birefringence may be half the real one, and a small one many times too small or of the wrong sign.", "The onsets share the error of HSE06's gap. In our tests on 150 semiconductors to which it gave 1 to 4 eV, HSE06 missed the measured gap by 0.3 eV on average, and was up to about 1 eV too narrow in ionic ones.", "The remaining notes are on the crystal's structure and ground state.", "The gap in r²SCAN+rVV10 is typically 20 to 30% too narrow, by our tests."], "structure": {"cell": {"a": 3.951, "c": 18.144}, "sites": [["Ba", "1a", 0, 0, 0], ["Ba", "2d", "1/3", "2/3", 0.1736], ["Ba", "2d", "1/3", "2/3", 0.6521], ["O", "2c", 0, 0, 0.2604], ["O", "2d", "1/3", "2/3", 0.4223], ["O", "2d", "1/3", "2/3", 0.9132], ["H", "2d", "1/3", "2/3", 0.4754]], "relaxed_in": "r²SCAN+rVV10", "starting_structure": "a calculated one, made by putting other elements into a structure from the Materials Project or the Crystallography Open Database and relaxing it with the learned potential PET-OMat"}, "values": {"refractive_index_at_long_wavelengths": 1.83, "electronic_permittivity": 3.34, "refractive_index_at_589_nm": 1.86, "refractive_index_at_589_nm_by_polarisation": {"across c": 1.87, "along c": 1.86}, "birefringence_at_long_wavelengths": 0.008, "birefringence_at_589_nm": 0.011, "abbe_number": 30, "onset_of_direct_absorption_at_1_per_μm_eV": 3.87, "onset_above_band_gap_eV": 0.21, "onset_of_direct_absorption_at_10_per_μm_eV": 4.97, "direct_absorption_at_589_nm_per_μm": 0, "efficiency_of_an_ideal_solar_cell_0.5_μm_thick_by_direct_absorption_percent": 0.1}, "ground_state": {"method": "r²SCAN+rVV10", "program": "dft", "energy_above_hull_meV_per_atom": 46, "magnetic_order": "none"}, "notes_on_the_results": {"notes": ["Every transition is moved up by 1.01 eV, which makes the least direct gap 3.66 eV, as in HSE06. That is also its band gap.", "The transition across r²SCAN+rVV10's least direct gap, at M, is forbidden or nearly so: its Kane energy 2|p|²/m is under 0.01 eV. No transition at that point up to 3.0 eV higher has a mean Kane energy of 1 eV.", "The polarisations' onsets lie close together: their spread, from where one reaches 1 per μm to where all do, is 0.03 eV.", "Up to 11 eV, the mean ε₂, smoothed by 0.1 eV, has peaks of 3.6 at 8.2 eV and 4.7 at 9.4 eV."]}, "run_times": {"this_property": ["HSE06 single point with band energies (13 atoms, 36 k-points, bands at 3 k-points): 13 s on 16 vCPUs (Intel Xeon).", "r²SCAN+rVV10 single point with independent-particle optics (13 atoms, 98 k-points, 118 bands, k·p interpolation between the k-points): 44 s on 4 vCPUs (Intel Xeon).", "r²SCAN+rVV10 single point with independent-particle optics (13 atoms, 98 k-points, 1 k-point for the optics, 49 empty bands): 29 s on 4 vCPUs (Intel Xeon).", "Together these used 8.3 vCPU-minutes."]}}